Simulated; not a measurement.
{"formula": "BaAgCuCl5", "space_group": "C2/c", "property": "Bader charges", "method": {"name": "r²SCAN+U+rVV10 (U = 3 eV on Cu), with Bader's analysis of the density", "program": "our DFT code", "known_error": "In our tests on over 100 crystals, our DFT code's and VASP's mean charges of an element differed by 0.01 e in the median, and by about 0.3 e at most, in perchlorates, where our DFT code's match a calculation with all the electrons."}, "notes": ["Sites are numbered by element in the order of the structure's list, and are given only where an element's atoms differ by 0.05 e or more.", "A Bader charge is not an oxidation state: in a salt it's usually smaller, and in an alloy it also counts how the atoms share the space.", "Our own script averages the atoms' charges, and gives any maximum of the density on a bond between two like atoms of a non-metal or metalloid to those atoms.", "Electrons between the atoms, as in an electride, count as an atom's unless the density has a maximum there.", "The remaining notes are on the crystal's structure and ground state.", "r²SCAN+U+rVV10 can choose the wrong magnetic order, or give one to a crystal that really has none."], "caution": "The crystal's structure or ground state is in some doubt; see the notes after the results.", "structure": {"cell": {"a": 8.162, "b": 12.342, "c": 8.791, "beta": 111.2}, "sites": [["Ag", "4a", 0, 0, 0], ["Ba", "4e", 0, 0.341, 0.25], ["Cu", "4e", 0, 0.6635, 0.25], ["Cl", "4e", 0, 0.0882, 0.25], ["Cl", "8f", 0.1009, 0.2219, 0.6029], ["Cl", "8f", 0.1688, 0.4471, 0.9531]], "relaxed_in": "r²SCAN+U+rVV10 (U = 3 eV on Cu)", "starting_structure": "a calculated one from the Alexandria database"}, "values": {"mean_charges_e": {"Ag": 0.72, "Ba": 1.64, "Cu": 0.85, "Cl": -0.64}, "charges_of_unlike_sites_e": {"Cl1": -0.57, "Cl2": -0.68, "Cl3": -0.64}, "mean_basin_volumes_Å3": {"Ag": 18.5, "Ba": 27.1, "Cu": 14.0, "Cl": 29.4}}, "ground_state": {"method": "r²SCAN+U+rVV10", "program": "our DFT code", "energy_above_hull_meV_per_atom": 64, "magnetic_order": "antiferromagnetic", "kind_of_order_is_decided_in_this_method": false}, "notes_on_the_results": {"notes": ["The remaining notes are on the crystal's structure and ground state.", "The magnetic order is undecided, since the lowest states are too close to rank with confidence.", "The crystal comes out as a metal with its U, which suits insulators: a U favours moments, and an order of charges or orbitals that would open a gap can be missed."]}, "run_times": {"this_property": ["Our DFT code, r²SCAN+U+rVV10 single point with Bader charges (16 atoms, 216 k-points, spin-polarised): 61 s on 16 vCPUs (AMD EPYC)."]}}